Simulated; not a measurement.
{"formula": "CsRb2Bi", "space_group": "Fm-3m", "property": "spin–orbit splittings at the band edges", "method": {"name": "r²SCAN with spin–orbit coupling", "program": "dft", "known_error": "In our tests on 11 semiconductors with no atom heavier than tellurium, r²SCAN's split-off energies were typically 5% under the measured ones (in Carrier and Wei, arXiv:cond-mat/0403409), while its gaps are usually too narrow, and its spin splittings have had only one test against measurement (Sakano et al., arXiv:1205.3005)."}, "notes": ["The bands, and so the gap, were made self-consistent with spin–orbit coupling, with no atom moved.", "The crystal has an inversion, which with time reversal keeps every level twofold, so no band's spins are split.", "The remaining notes are on the crystal's structure and ground state.", "The ground state's two gaps alone don't show whether spin–orbit coupling has inverted the bands.", "Without spin–orbit coupling, the gap in r²SCAN+rVV10 of a compound of Pb, Bi or Po can be far wider than the real one, as it is in PbTe and Bi₂Te₃.", "With spin–orbit coupling a gap in r²SCAN+rVV10 is usually too narrow, unless the bands are inverted, so it needn't be nearer the real one than the gap without."], "caution": "Some of these results are doubtful; see the notes after them.", "values": {"r²SCAN_gap_without_the_coupling_eV": 0.94, "r²SCAN_gap_with_the_coupling_eV": 0.54, "valence_top_at": "X", "conduction_bottom_at": "Γ", "valence_spin_splitting_meV": 0, "valence_spin_splitting_coefficient_α_eV_Å": 0, "conduction_spin_splitting_meV": 0, "conduction_spin_splitting_coefficient_α_eV_Å": 0}, "structure": {"cell": {"a": 8.95}, "sites": [["Cs", "4a", 0, 0, 0], ["Rb", "8c", 0.25, 0.25, 0.25], ["Bi", "4b", 0.5, 0.5, 0.5]], "relaxed_in": "r²SCAN+rVV10", "starting_structure": "a calculated one from the Materials Project"}, "ground_state": {"method": "r²SCAN+rVV10", "program": "dft", "energy_above_hull_meV_per_atom": 0, "magnetic_order": "none"}, "notes_on_the_results": {"notes": ["In so narrow a gap the coupling may have inverted the bands, which this calculation doesn't check.", "Without the coupling, the valence edge at X has three levels within 812 meV. With it, the second pair of levels there lies 561 meV lower than the first, and the third 1.69 eV lower. The closest fit to one threefold level has a split-off energy of 1.23 eV. That doesn't count as a value, since levels so far apart may be unrelated, and fit by chance.", "Without the coupling, the conduction edge isn't a threefold level that lies clear of the other bands, so it gets no split-off energy."]}, "run_times": {"this_property": ["r²SCAN single point, 2 runs (4 atoms): 3 s (4×4×4 k-mesh) and 5 s (6×6×6 k-mesh) on 4 vCPUs (AMD EPYC).", "r²SCAN single point with band energies, 2 runs (4 atoms, 5×5×5 k-mesh): 5 s (bands at 11 k-points) and 6 s (bands at 47 k-points) on 4 vCPUs (AMD EPYC).", "r²SCAN+SOC single point with band energies (4 atoms, 5×5×5 k-mesh, with a search for the band edges over many further k-points): 6 s on 16 vCPUs (Intel Xeon).", "Together these used 2.9 vCPU-minutes."]}}